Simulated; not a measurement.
{"formula": "Ti7TaN8", "space_group": "Fm-3m", "property": "dilute substitutional solute", "of": {"solute": "Si"}, "method": {"name": "r²SCAN supercell, relaxed in a fixed cell and corrected for its strain", "program": "dft", "known_error": "In pure non-magnetic metals, plain r²SCAN missed 22 measured heats of solution by 0.13 eV on average and up to 0.5, 32 changes of volume by 0.6 Å³ and up to 3.8, with transition metals' the worst, and 18 bindings with a vacancy by 0.07 eV and up to 0.2, and all three heats at saturation were 0.3 to 0.7 eV too high; no compound was checked."}, "notes": ["One atom of Si took the place of one of Ta or Ti or N in a supercell of 96 atoms that repeats every 10.4 Å, and the atoms were relaxed in the fixed cell. Each of five unlike sites was calculated.", "No site between the atoms was calculated. Each relaxation kept its starting symmetry, so a lower form with less would have been missed. Zero-point motion and the entropy of vibrations are left out.", "An element's sites are numbered in the order in which the structure lists them.", "The values leave out spin–orbit coupling."], "structure": {"cell": {"a": 8.513}, "sites": [["Ti", "4a", 0, 0, 0], ["Ti", "24d", 0, 0.25, 0.25], ["Ta", "4b", 0.5, 0.5, 0.5], ["N", "8c", 0.25, 0.25, 0.25], ["N", "24e", 0.2483, 0, 0]], "relaxed_in": "r²SCAN", "starting_structure": "an ordered model of a disordered alloy, made by putting other elements into a structure from the Materials Project or the Crystallography Open Database and relaxing it with the learned potential PET-OMat"}, "values": {"replaces": "Ta", "heat_of_solution_from_its_element_eV": 0.64, "chemical_potential_of_the_replaced_atom_for_that_heat_from_its_element_eV": -1.56, "heat_of_solution_at_saturation_eV": 1.84, "change_of_volume_Å3_per_solute_atom": -5.4}, "ground_state": {"method": "r²SCAN", "program": "dft", "energy_above_hull_meV_per_atom": 30, "magnetic_order": "none"}, "notes_on_the_results": {"notes": ["Its heat of solution on Ta is 0.64 eV, counted from Si (space group Fd-3m). That is for the growth of the host that favours the solute most, with a chemical potential, counted from the element at 0 K, of −1.56 eV for Ta, in equilibrium with solid TiN from the Materials Project and solid TiTa₉N₁₂ from our own calculations. It would be 1.17 eV on Ti2, 1.32 eV on Ti1, 4.25 eV on N1 and 4.52 eV on N2, in the growth that favours each. So those differences aren't site preferences. In a growth in which the host is poorest in Ta, the Si prefers the site of Ta to that of Ti2 by 0.53 eV. In a growth in which the host is poorest in Ti, the Si prefers the site of Ta to that of Ti2 by 0.53 eV. In a growth in which the host is poorest in N, the Si prefers the site of Ta to that of Ti2 by 0.53 eV. At saturation the heat on Ta is 1.84 eV, with chemical potentials, counted from the elements at 0 K, of −0.44 eV for Si and −0.80 eV for Ta, in equilibrium with solid TiN from the Materials Project, solid Si₃N₄ from the Materials Project and solid Ta₅Si₃ from the Materials Project. The higher that is, the less dissolves. The host lies 30 meV per atom above its competing phases, which set the chemical potentials. Its own atoms' are on average that much higher, and one element's may be several times that, which would shift the heats.", "Relaxing moves the nearest atoms: 6 N by 0.19 Å inwards on average. By the cell's stress and the host's bulk modulus, each atom of Si would shrink the crystal by 5.4 Å³, or 56% of a mean atom's volume. For the fixed cell's strain, 0.02 eV has been taken off its energy there. No moment was put on the solute."]}, "run_times": {"this_property": ["Choice of a supercell: 6 s on 16 vCPUs (AMD EPYC).", "r²SCAN single point, 3 runs (16 atoms, 1,080 k-points): 57 to 68 s each on 4 vCPUs (AMD EPYC), summing to 3.2 min.", "r²SCAN single point, 10 runs (96 atoms): from 68 s (3×3×3 k-mesh, spin-polarised) to 5.7 min (180 k-points) on 16 vCPUs, summing to 28 min.", "r²SCAN relaxation in a fixed cell, 10 runs (96 atoms, 3×3×3 k-mesh): from 58 s (4 steps) to 2.6 min (6 steps) on 16 vCPUs (AMD EPYC), summing to 15 min.", "Together these used 12 vCPU-hours.", "Its runs, timed or not, include those on the perfect crystal, but not any shared ones behind its elements' energies and its competing phases."]}}